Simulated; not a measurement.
{"formula": "Lu6Ge4O17", "space_group": "P2/c", "property": "surface energy and band edges", "of": {"face": "(0 0 1)", "termination": "Lu, with O at 0.12 Å and O at 0.75 Å beneath it as cut"}, "method": {"name": "r²SCAN on a slab, with HSE06 for the band edges that are marked so", "program": "dft", "known_error": "In our tests on ten faces, ionisation energies were on average 0.4 eV off in HSE06 and 0.8 in r²SCAN, and up to 1.1 and 1.7 too low (MgO), and seven faces' affinities 0.3 and 0.4 eV off on average, and up to 0.9 and 1.2; the surface energy is untested."}, "notes": ["The band edges are the crystal's own, and leave out the face's states in the gap.", "The cut isn't flat, but goes round some atoms.", "The cut breaks 16.0 Lu–O (2.21 to 2.38 Å) bonds per nm², for the two new faces together.", "The slab is bare and stoichiometric. A learned potential (PET-OMat) chose its cut and starting positions, from which r²SCAN relaxed it, with its middle held. A reconstruction may have been missed.", "The remaining notes are on the crystal's structure and ground state.", "The gap in r²SCAN is typically 20 to 30% too narrow, by our tests."], "caution": "Some of these results are doubtful; see the notes after them.", "structure": {"cell": {"a": 10.89, "b": 6.868, "c": 10.528, "beta": 111.58}, "sites": [["Lu", "4g", 0.073, 0.1617, 0.4266], ["Lu", "4g", 0.3304, 0.4053, 0.6946], ["Lu", "4g", 0.4515, 0.2533, 0.0256], ["Ge", "4g", 0.117, 0.3613, 0.8967], ["Ge", "4g", 0.2764, 0.0761, 0.229], ["O", "2e", 0, 0.5296, 0.25], ["O", "4g", 0.0549, 0.1558, 0.9488], ["O", "4g", 0.1286, 0.1426, 0.2482], ["O", "4g", 0.1461, 0.4477, 0.5128], ["O", "4g", 0.2573, 0.1122, 0.6119], ["O", "4g", 0.2597, 0.3239, 0.8623], ["O", "4g", 0.344, 0.2764, 0.1722], ["O", "4g", 0.4005, 0.0222, 0.3872], ["O", "4g", 0.4855, 0.4229, 0.6126]], "relaxed_in": "r²SCAN", "starting_structure": "a measured one from the Crystallography Open Database", "slab": {"atoms": 162, "thickness_A": 29.4, "surface_cell": {"a": 6.87, "b": 10.89, "gamma": 90.0}}}, "values": {"surface_energy_J_per_m2": 1.33, "ionisation_energy_eV": 5.53, "electron_affinity_eV": 1.39, "ionisation_energy_hse06_eV": 6.37, "electron_affinity_hse06_eV": 1.0, "gap_at_face_eV": 3.32, "filled_surface_states_above_valence_top_eV": 0.32, "empty_surface_states_below_conduction_bottom_eV": 0.5, "tensile_surface_stress_averaged_over_directions_N_per_m": 0.5, "outer_atoms_move_out_from_slab_middle_A": {"Lu": -0.39}}, "ground_state": {"method": "r²SCAN", "program": "dft", "energy_above_hull_meV_per_atom": 14, "magnetic_order": "none"}, "notes_on_the_results": {"notes": ["Relaxing moves O atoms by up to 1.3 Å, so the values are of a face that has rearranged, and may no longer end as it was cut."]}, "run_times": {"this_property": ["The learned potential PET-OMat, first guess at the structure, which DFT may not use (54 atoms): 11 s on 4 vCPUs (Intel Xeon).", "The learned potential PET-OMat, screening and relaxations of candidate slabs, 4 runs: from 3.1 min (at most 128 atoms, 1 face) to 18 min (at most 128 atoms, 10 faces) on 16 vCPUs, summing to 34 min.", "r²SCAN relaxation in a fixed cell, 2 runs (108 atoms, cell with vacuum): 97 s (3 k-points, 9 steps) and 2.0 min (6 k-points, 7 steps) on 16 vCPUs (AMD EPYC).", "r²SCAN relaxation in a fixed cell (108 atoms, 6 k-points, cell with vacuum, 8 steps): 6 s on one H100 GPU.", "r²SCAN single point, 3 runs: from 11 s (54 atoms, 18 k-points) to 46 s (108 atoms, 3 k-points, cell with vacuum) on 16 vCPUs (AMD EPYC), summing to 71 s.", "r²SCAN single point, 3 runs: from 45 s (54 atoms, 18 k-points) to 3.3 min (108 atoms, 6 k-points, cell with vacuum) on 4 vCPUs, summing to 6.2 min.", "r²SCAN relaxation in a fixed cell, 5 runs (cell with vacuum): from 98 s (108 atoms, 6 k-points, 6 steps) to 3.5 min (162 atoms, 6 k-points, 6 steps) on 16 vCPUs (AMD EPYC), summing to 12 min.", "r²SCAN single point, 9 runs (cell with vacuum): from 21 s (108 atoms, 2 k-points) to 2.2 min (162 atoms, 6 k-points) on 16 vCPUs (AMD EPYC), summing to 9.6 min.", "r²SCAN single point with band energies, 6 runs: from 12 s (54 atoms, 12 k-points, bands at 1 k-point) to 4.8 min (162 atoms, 6 k-points, bands at 17 k-points, cell with vacuum) on 16 vCPUs (AMD EPYC), summing to 17 min.", "HSE06 single point with band energies (54 atoms, 12 k-points, bands at 2 k-points): 74 s on 32 vCPUs (AMD EPYC).", "HSE06 single point, 4 runs (108 atoms, cell with vacuum): from 2.2 min (2 k-points) to 5.5 min (4 k-points) on 16 vCPUs (AMD EPYC), summing to 14 min.", "Together these used 25 vCPU-hours and 6 s of an H100.", "These runs were for 4 cuts of its faces together."]}}